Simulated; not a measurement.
{"formula": "TaVO4", "space_group": "P2/c", "property": "electric field gradients and quadrupole couplings", "method": {"name": "r²SCAN+U (U = 1 eV on V)", "program": "dft", "known_error": "In our tests on 74 crystals, none a known magnet or with a U, 83 quadrupole couplings lay typically 10% from the measured ones, but small ones can be far off, and in four salts with nearly degenerate d orbitals Fe's Mössbauer splittings were mostly 1.6 to 3 times too large."}, "notes": ["The gradients are for atoms at rest. Vzz is the tensor's principal value of largest size. A coupling is the size of eQVzz/h, for the isotope's tabulated quadrupole moment Q (Stone, IAEA, INDC(NDS)-0833, 2021). A site's number counts its element's sites in the structure's order.", "Spin–orbit coupling is left out, which can move the gradients at and beside Ta. In our tests it moved some heavy elements' by next to nothing, and Bi's in Bi₂Se₃ by over half.", "The gradients are those of the magnetic state, whose order, uneven filling of the orbitals or slight distortion can give a site a gradient or an asymmetry that the structure's symmetry forbids. Where it makes a site's atoms differ, the largest is given. An NQR line leaves out the hyperfine field of that order, which would split it.", "The remaining notes are on the crystal's structure and ground state.", "In our tests on oxides, the gap in r²SCAN with a U missed measured ones by 0.5 eV on average, and was about as often too wide as too narrow.", "r²SCAN+U can choose the wrong magnetic order, or give one to a crystal that really has none."], "caution": "Some of these results are doubtful; see the notes after them.", "values": {"sites": {"Ta": {"Vzz_1e21_V_per_m2": 16.0, "asymmetry": 0.44, "isotope": "181Ta", "quadrupole_coupling_size_MHz": 1226, "highest_NQR_line_MHz": 257}, "V": {"Vzz_1e21_V_per_m2": -8.01, "asymmetry": 0.19, "Vzz_axis": "at 76° to its shortest bond (to O)", "isotope": "51V", "quadrupole_coupling_size_MHz": 10.1, "highest_NQR_line_MHz": 2.15}, "O1": {"Vzz_1e21_V_per_m2": 3.18, "asymmetry": 0.89, "isotope": "17O", "quadrupole_coupling_size_MHz": 1.97, "highest_NQR_line_MHz": 0.531}, "O2": {"Vzz_1e21_V_per_m2": -2.56, "asymmetry": 0.25, "isotope": "17O", "quadrupole_coupling_size_MHz": 1.58, "highest_NQR_line_MHz": 0.47}}}, "structure": {"cell": {"a": 4.642, "b": 5.591, "c": 5.062, "beta": 91.29}, "sites": [["Ta", "2e", 0, 0.1758, 0.25], ["V", "2f", 0.5, 0.6532, 0.25], ["O", "4g", 0.224, 0.1158, 0.5813], ["O", "4g", 0.2688, 0.3832, 0.091]], "relaxed_in": "r²SCAN+U (U = 1 eV on V)", "starting_structure": "a calculated one from the Alexandria database"}, "ground_state": {"method": "r²SCAN+U", "program": "dft", "energy_above_hull_meV_per_atom": 0, "magnetic_order": "antiferromagnetic"}, "notes_on_the_results": {"notes": ["By Löwdin's projections, V's d orbitals hold 3.21 electrons, and dxy + dx²−y² − (dxz + dyz)/2 − dz² is −0.63, with z along the axis of Vzz. These counts move charge from anions to cations, so they compare only between sites with like neighbours, and to about 0.03 electron. A positive imbalance makes Vzz more positive, but uneven p orbitals, which aren't counted, often outweigh it.", "Where the asymmetry is near 1, Vzz's sign and axis say little.", "The remaining notes are on the crystal's structure and ground state.", "The electrons with a U may settle in several states, and this is the lowest that a search found in this cell."]}, "run_times": {"this_property": ["r²SCAN+U single point with electric field gradients (24 atoms, 150 k-points, spin-polarised): 38 s on 16 vCPUs (AMD EPYC).", "r²SCAN+U single point (24 atoms, 150 k-points, spin-polarised): 39 s on 16 vCPUs (AMD EPYC).", "Together these used 21 vCPU-minutes."]}}